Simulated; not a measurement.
{"formula": "C11H13CuN5O4", "space_group": "P-1", "property": "electric field gradients and quadrupole couplings", "method": {"name": "r²SCAN+rVV10", "program": "dft", "known_error": "In our tests on 74 crystals, none a known magnet or with a U, 83 quadrupole couplings lay typically 10% from the measured ones, but small ones can be far off, and in four salts with nearly degenerate d orbitals Fe's Mössbauer splittings were mostly 1.6 to 3 times too large."}, "notes": ["The gradients are for atoms at rest. Vzz is the tensor's principal value of largest size. A coupling is the size of eQVzz/h, for the isotope's tabulated quadrupole moment Q (Stone, IAEA, INDC(NDS)-0833, 2021). A site's number counts its element's sites in the structure's order.", "The gradients are those of the magnetic state, whose order, uneven filling of the orbitals or slight distortion can give a site a gradient or an asymmetry that the structure's symmetry forbids. Where it makes a site's atoms differ, the largest is given. An NQR line leaves out the hyperfine field of that order, which would split it.", "Our tests had no ²H, and no ¹⁴N in a molecule. Where water or a CH₃, NH₃ or NH₄ group turns, a measured coupling is an average, and can be far smaller.", "The remaining notes are on the crystal's structure and ground state.", "r²SCAN binds monovalent Cu in oxides too weakly against divalent Cu and the metal, by about 0.1 eV for each Cu atom in our test against measurement. So it makes Cu₂O unstable against CuO and Cu, though the real one is stable.", "Without a U, the gap in r²SCAN+rVV10 of a compound with moments on an open d shell can be several times too narrow.", "r²SCAN+rVV10 can choose the wrong magnetic order, or give one to a crystal that really has none."], "caution": "Some of these results are doubtful; see the notes after them.", "values": {"sites": {"Cu": {"Vzz_1e21_V_per_m2": -17.2, "asymmetry": 0.02, "Vzz_axis": "at 84° to its shortest bond (to O)", "isotope": "63Cu", "quadrupole_coupling_size_MHz": 91.7, "highest_NQR_line_MHz": 45.8}, "C1": {"Vzz_1e21_V_per_m2": -2.3, "asymmetry": 0.17}, "C2": {"Vzz_1e21_V_per_m2": -2.15, "asymmetry": 0.22}, "C3": {"Vzz_1e21_V_per_m2": 3.87, "asymmetry": 0.07}, "C4": {"Vzz_1e21_V_per_m2": -1.33, "asymmetry": 0.76}, "C5": {"Vzz_1e21_V_per_m2": 3.95, "asymmetry": 0.55}, "C6": {"Vzz_1e21_V_per_m2": 2.74, "asymmetry": 0.41}, "C7": {"Vzz_1e21_V_per_m2": 3.91, "asymmetry": 0.53}, "C8": {"Vzz_1e21_V_per_m2": 2.92, "asymmetry": 0.82}, "C9": {"Vzz_1e21_V_per_m2": 0.78, "asymmetry": 0.36}, "C10": {"Vzz_1e21_V_per_m2": -1.02, "asymmetry": 0.91}, "C11": {"Vzz_1e21_V_per_m2": -0.95, "asymmetry": 0.65}, "O1": {"Vzz_1e21_V_per_m2": 10.7, "asymmetry": 0.74, "isotope": "17O", "quadrupole_coupling_size_MHz": 6.6, "highest_NQR_line_MHz": 1.82}, "O2": {"Vzz_1e21_V_per_m2": -10.1, "asymmetry": 0.93, "isotope": "17O", "quadrupole_coupling_size_MHz": 6.23, "highest_NQR_line_MHz": 1.67}, "O3": {"Vzz_1e21_V_per_m2": 10.1, "asymmetry": 0.92, "isotope": "17O", "quadrupole_coupling_size_MHz": 6.25, "highest_NQR_line_MHz": 1.67}, "O4": {"Vzz_1e21_V_per_m2": 10.1, "asymmetry": 0.93, "isotope": "17O", "quadrupole_coupling_size_MHz": 6.25, "highest_NQR_line_MHz": 1.67}, "N1": {"Vzz_1e21_V_per_m2": -5.93, "asymmetry": 0.49, "isotope": "14N", "quadrupole_coupling_size_MHz": 2.93, "highest_NQR_line_MHz": 2.55}, "N2": {"Vzz_1e21_V_per_m2": -5.56, "asymmetry": 0.12, "isotope": "14N", "quadrupole_coupling_size_MHz": 2.75, "highest_NQR_line_MHz": 2.14}, "N3": {"Vzz_1e21_V_per_m2": -7.49, "asymmetry": 0.2, "isotope": "14N", "quadrupole_coupling_size_MHz": 3.7, "highest_NQR_line_MHz": 2.96}, "N4": {"Vzz_1e21_V_per_m2": -6.48, "asymmetry": 0.44, "isotope": "14N", "quadrupole_coupling_size_MHz": 3.2, "highest_NQR_line_MHz": 2.76}, "N5": {"Vzz_1e21_V_per_m2": -7.17, "asymmetry": 0.36, "isotope": "14N", "quadrupole_coupling_size_MHz": 3.54, "highest_NQR_line_MHz": 2.98}, "H1": {"Vzz_1e21_V_per_m2": 2.8, "asymmetry": 0.06, "isotope": "2H", "quadrupole_coupling_size_MHz": 0.193, "highest_NQR_line_MHz": 0.148}, "H2": {"Vzz_1e21_V_per_m2": 2.7, "asymmetry": 0.07, "isotope": "2H", "quadrupole_coupling_size_MHz": 0.187, "highest_NQR_line_MHz": 0.143}, "H3": {"Vzz_1e21_V_per_m2": 2.88, "asymmetry": 0.09, "isotope": "2H", "quadrupole_coupling_size_MHz": 0.199, "highest_NQR_line_MHz": 0.154}, "H4": {"Vzz_1e21_V_per_m2": 2.75, "asymmetry": 0.02, "isotope": "2H", "quadrupole_coupling_size_MHz": 0.19, "highest_NQR_line_MHz": 0.144}, "H5": {"Vzz_1e21_V_per_m2": 2.78, "asymmetry": 0.09, "isotope": "2H", "quadrupole_coupling_size_MHz": 0.192, "highest_NQR_line_MHz": 0.148}, "H6": {"Vzz_1e21_V_per_m2": 3.12, "asymmetry": 0.2, "isotope": "2H", "quadrupole_coupling_size_MHz": 0.216, "highest_NQR_line_MHz": 0.173}, "H7": {"Vzz_1e21_V_per_m2": 2.68, "asymmetry": 0.04, "isotope": "2H", "quadrupole_coupling_size_MHz": 0.185, "highest_NQR_line_MHz": 0.141}, "H8": {"Vzz_1e21_V_per_m2": 2.82, "asymmetry": 0.09, "isotope": "2H", "quadrupole_coupling_size_MHz": 0.195, "highest_NQR_line_MHz": 0.151}, "H9": {"Vzz_1e21_V_per_m2": 2.75, "asymmetry": 0.02, "isotope": "2H", "quadrupole_coupling_size_MHz": 0.19, "highest_NQR_line_MHz": 0.144}, "H10": {"Vzz_1e21_V_per_m2": 2.9, "asymmetry": 0.2, "isotope": "2H", "quadrupole_coupling_size_MHz": 0.201, "highest_NQR_line_MHz": 0.16}, "H11": {"Vzz_1e21_V_per_m2": 2.63, "asymmetry": 0.03, "isotope": "2H", "quadrupole_coupling_size_MHz": 0.182, "highest_NQR_line_MHz": 0.138}, "H12": {"Vzz_1e21_V_per_m2": 2.76, "asymmetry": 0.02, "isotope": "2H", "quadrupole_coupling_size_MHz": 0.191, "highest_NQR_line_MHz": 0.144}, "H13": {"Vzz_1e21_V_per_m2": 2.75, "asymmetry": 0.01, "isotope": "2H", "quadrupole_coupling_size_MHz": 0.19, "highest_NQR_line_MHz": 0.143}}}, "structure": {"cell": {"a": 7.845, "b": 8.466, "c": 10.969, "alpha": 69.05, "beta": 76.42, "gamma": 66.3}, "sites": [["Cu", "2i", 0.0003, 0.361, 0.1015], ["C", "2i", 0.0883, 0.9777, 0.7388], ["C", "2i", 0.1083, 0.8256, 0.4032], ["C", "2i", 0.13, 0.2797, 0.6309], ["C", "2i", 0.1423, 0.9879, 0.3523], ["C", "2i", 0.2137, 0.5722, 0.0981], ["C", "2i", 0.2884, 0.9954, 0.4025], ["C", "2i", 0.2931, 0.3085, 0.8934], ["C", "2i", 0.3313, 0.6998, 0.5337], ["C", "2i", 0.3507, 0.5984, 0.1584], ["C", "2i", 0.3671, 0.7844, 0.1004], ["C", "2i", 0.4832, 0.1999, 0.8409], ["O", "2i", 0.1584, 0.441, 0.1641], ["O", "2i", 0.1657, 0.6772, 0.9875], ["O", "2i", 0.224, 0.4722, 0.8278], ["O", "2i", 0.2229, 0.2302, 0.0027], ["N", "2i", 0.0172, 0.1099, 0.2624], ["N", "2i", 0.04, 0.1492, 0.6562], ["N", "2i", 0.1997, 0.6761, 0.4922], ["N", "2i", 0.3435, 0.1375, 0.363], ["N", "2i", 0.3789, 0.8468, 0.4957], ["H", "2i", 0.1306, 0.3557, 0.5274], ["H", "2i", 0.0569, 0.3739, 0.6886], ["H", "2i", 0.2014, 0.9222, 0.7992], ["H", "2i", 0.2331, 0.8883, 0.1165], ["H", "2i", 0.2742, 0.2075, 0.6538], ["H", "2i", 0.2743, 0.2525, 0.2959], ["H", "2i", 0.3111, 0.5679, 0.2646], ["H", "2i", 0.4093, 0.5863, 0.609], ["H", "2i", 0.401, 0.814, -0.0061], ["H", "2i", 0.4401, 0.1383, 0.4114], ["H", "2i", 0.4862, 0.4926, 0.1453], ["H", "2i", 0.497, 0.0583, 0.8694], ["H", "2i", 0.5005, 0.2524, 0.734]], "relaxed_in": "r²SCAN+rVV10", "starting_structure": "a measured one from the Crystallography Open Database"}, "ground_state": {"method": "r²SCAN+rVV10", "program": "dft", "energy_above_hull_meV_per_atom": 170, "magnetic_order": "antiferromagnetic"}, "notes_on_the_results": {"notes": ["By Löwdin's projections, Cu's d orbitals hold 9.29 electrons, and dxy + dx²−y² − (dxz + dyz)/2 − dz² is −0.60, with z along the axis of Vzz. These counts move charge from anions to cations, so they compare only between sites with like neighbours, and to about 0.03 electron. A positive imbalance makes Vzz more positive, but uneven p orbitals, which aren't counted, often outweigh it.", "Where the asymmetry is near 1, Vzz's sign and axis say little."]}, "run_times": {"this_property": ["r²SCAN+rVV10 single point with electric field gradients (68 atoms, 80 k-points, spin-polarised): 2.9 min on 16 vCPUs (AMD EPYC).", "r²SCAN+rVV10 single point (68 atoms, 80 k-points, spin-polarised): 4.0 min on 16 vCPUs (AMD EPYC).", "Together these used 1.8 vCPU-hours."]}}